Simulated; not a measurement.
{"material": "K₀.₅Na₀.₅Ta₀.₇₅Nb₀.₂₅O₃/KNbO₃ on SrTiO₃(001)", "family": "junctions of perovskite oxides", "design": {"substrate": "SrTiO3", "face": "001", "first": "K0.5Na0.5Ta0.75Nb0.25O3", "second": "KNbO3"}, "junction": "K₀.₅Na₀.₅Ta₀.₇₅Nb₀.₂₅O₃/KNbO₃ on SrTiO₃(001)", "structure": "perovskite", "substrate": "SrTiO₃", "face": "(001)", "method": {"program": "dft", "version": "0.2.0 for most permittivities and relaxations of superlattices", "settings": "PAW at 520 eV. Each layer is relaxed in r²SCAN as a strained bulk crystal. Its band edges are those of a dielectric-dependent hybrid, which is PBE0 with its share of exact exchange set once to the inverse of the layer's electronic permittivity in r²SCAN. r²SCAN adds the shifts from a finer k-mesh and from spin–orbit coupling. The potentials at the atoms of an r²SCAN superlattice line up the two layers, whose middles are held while the interfaces relax, and the barriers are the mean of its two interfaces'."}, "check_against_measurements": {"summary": "The barrier for holes was compared with five measured junctions (Schafranek et al., 2011; Treske et al., 2015; Baniecki et al., 2017; Kim et al., 2019; Hoffmann et al., 2026), which are too few for a verdict. Two of the five are photoemission values that their authors think 0.3 and 0.4 eV too small, and two more junctions were left out since laboratories disagree. Its mean error was 0.58 eV in a value, more than the measured values' mean size of 0.34 eV, and 0.43 eV in a change between two junctions, which beats predicting no change (0.73 eV) only through one of the five. Two barriers calculated as 1.1 eV were measured as 0.16 and 0.30 eV, and one calculated as −0.54 eV as 0.15 eV. HSE06, which hadn't been chosen beforehand, did better on the same five, with 0.37 eV in a value and 0.16 eV in a change. The barrier for electrons did worse than predicting no change, with a mean error of 1.2 eV on six junctions, whose values were derived from valence offsets and gaps, or from tunnelling fits that their authors call underestimates (Kim et al., 2017 and 2019; Cho et al., 2021). Alloys and the gaps are unchecked.", "properties": {"barrier for holes": {"bar": "missed, with too few cases, an error in a change of 0.43 eV, against a bar of 0.35 and 0.73 for predicting no change, and an error in a value of 0.58 eV, against a bar of 0.17", "least_change_taken_as_resolved": "0.75 eV"}}, "failed": {"barrier for electrons": "an error in a change of 0.83 eV, against a bar of 0.13 and 0.27 for predicting no change"}}, "warnings": "An alloy is one small ordered cell, the interfaces are undoped, and the atoms don't vibrate. Whether a layer could be grown, or would relax its strain, separate or take another structure, is untested. Each bulk layer keeps a centre of inversion, so a ferroelectric is calculated unpolarised. The superlattice's free planes can polarise. In five junctions with a titanate, barring their moves in the plane changed the r²SCAN line-up by up to 0.05 eV. Relaxed in the DFT code's r²SCAN, eleven alloys' lattice constants lay from 0.1% below to 0.8% above the interpolated ones, so an alloy's strains can be out by that much. Two B cations in equal amounts are in rock-salt order, whose gap may be far from a random alloy's. The layers share an AO plane at one interface and a BO₂ plane at the other, and the barriers are the mean of the two. Those planes leave no charge even where the cations' valences differ, so any electron gas is left out.", "definitions": "The barrier for electrons is the second layer's conduction edge less the first's, and that for holes is the first's valence edge less the second's. Of the four methods, the last is the result, and the only one that the check against measurements speaks of. The substrate only sets the lattice in the plane. Strain is positive under tension, against a lattice that in an alloy is interpolated linearly between calculated ones.", "barriers_from_the_first_layer_into_the_second_eV": {"r²SCAN": {"electrons": -0.52, "holes": 0.017}, "HSE06": {"electrons": -0.574, "holes": 0.035}, "dielectric-dependent hybrid": {"electrons": -0.629, "holes": -0.101}, "that hybrid with spin–orbit coupling": {"electrons": -0.618, "holes": -0.112}}, "calculated_alignment": "straddling (type I)", "layers": [{"material": "K₀.₅Na₀.₅Ta₀.₇₅Nb₀.₂₅O₃", "is_an_ordered_model_of_an_alloy": true, "strains_along_the_cell_vectors_in_the_plane_percent": [-0.79, -0.79], "principal_strains_in_the_plane_percent": [-0.79, -0.79], "strain_along_the_growth_percent": 1.38, "mean_bonds_A": {"Ta–O": 1.974, "Nb–O": 1.976}, "mean_B_O_B_angles_degrees": {"in the plane": 168.0, "across the plane": 179.9}, "electronic_permittivity_r2scan": 4.96, "share_of_exact_exchange": 0.201, "orbitals_of_the_edges_r2scan": {"valence": {"O 2p": 0.999}, "conduction": {"Ta 5d": 0.432, "Nb 4d": 0.562}}, "gap_eV": {"r²SCAN": 2.505, "HSE06": 3.434, "dielectric-dependent hybrid": 3.758, "that hybrid with spin–orbit coupling": 3.713}, "structure_before_relaxing_A": {"symbols": ["O", "O", "O", "O", "O", "O", "O", "O", "O", "O", "O", "O", "Ta", "Ta", "Ta", "Nb", "K", "Na", "K", "Na"], "cell": [[5.524, 0.0, 0.0], [0.0, 5.524, 0.0], [0.0, 0.0, 7.911571]], "positions": [[1.2429, 1.5191, -0.197798], [4.0049, 1.2429, 0.197798], [1.5191, 4.2811, -0.197798], [4.2811, 4.0049, 0.197798], [0.276188, 0.0, 1.977893], [2.485812, 2.762, 1.977893], [1.5191, 1.2429, 4.153583], [4.2811, 1.5191, 3.757988], [1.2429, 4.0049, 4.153583], [4.0049, 4.2811, 3.757988], [-0.276188, 0.0, 5.933678], [3.038188, 2.762, 5.933678], [0.0, 0.0, 0.0], [2.762, 2.762, 0.0], [0.0, 0.0, 3.955786], [2.762, 2.762, 3.955786], [2.762, 0.0, 1.977893], [0.0, 2.762, 1.977893], [2.762, 0.0, 5.933678], [0.0, 2.762, 5.933678]]}, "structure_after_relaxing_A": {"symbols": ["O", "O", "O", "O", "O", "O", "O", "O", "O", "O", "O", "O", "Ta", "Ta", "Ta", "Nb", "K", "Na", "K", "Na"], "cell": [[5.524, 0.0, 0.0], [0.0, 5.524, 0.0], [6.1e-05, 0.000386, 7.982487]], "positions": [[1.224285, 1.537472, 7.981196], [4.014264, 1.251615, 0.000173], [1.509798, 4.272771, 7.982314], [4.299777, 3.986914, 0.001292], [0.000595, 0.000925, 1.996644], [2.760901, 2.761538, 1.99355], [1.514897, 1.247687, 3.992206], [4.30604, 1.543317, 3.991031], [1.218021, 3.981069, 3.991456], [4.009164, 4.276699, 3.990282], [5.523467, -0.000538, 5.985843], [2.763161, 2.762848, 5.988937], [-0.0, -0.0, -0.0], [2.762, 2.762, -0.0], [3.1e-05, 0.000193, 3.991244], [2.762031, 2.762193, 3.991244], [2.76189, -1.6e-05, 1.997167], [3.1e-05, 2.761714, 2.000427], [2.762171, 0.000402, 5.98532], [3e-05, 2.762672, 5.98206]]}}, {"material": "KNbO₃", "is_an_ordered_model_of_an_alloy": false, "strains_along_the_cell_vectors_in_the_plane_percent": [-2.26, -2.26], "principal_strains_in_the_plane_percent": [-2.26, -2.26], "strain_along_the_growth_percent": 0.91, "mean_bonds_A": {"Nb–O": 1.974}, "mean_B_O_B_angles_degrees": {"in the plane": 179.7, "across the plane": 179.9}, "electronic_permittivity_r2scan": 5.63, "share_of_exact_exchange": 0.178, "orbitals_of_the_edges_r2scan": {"valence": {"O 2p": 0.999}, "conduction": {"Nb 4d": 1.0}}, "gap_eV": {"r²SCAN": 2.002, "HSE06": 2.894, "dielectric-dependent hybrid": 3.028, "that hybrid with spin–orbit coupling": 2.983}, "structure_before_relaxing_A": {"symbols": ["O", "O", "O", "O", "O", "O", "O", "O", "O", "O", "O", "O", "Nb", "Nb", "Nb", "Nb", "K", "K", "K", "K"], "cell": [[5.524, 0.0, 0.0], [0.0, 5.524, 0.0], [0.0, 0.0, 8.102603]], "positions": [[1.2429, 1.5191, -0.202594], [4.0049, 1.2429, 0.202594], [1.5191, 4.2811, -0.202594], [4.2811, 4.0049, 0.202594], [0.276161, 0.0, 2.025651], [2.485839, 2.762, 2.025651], [1.2429, 1.5191, 4.253895], [4.0049, 1.2429, 3.848708], [1.5191, 4.2811, 4.253895], [4.2811, 4.0049, 3.848708], [-0.276161, 0.0, 6.076952], [3.038161, 2.762, 6.076952], [0.0, 0.0, 0.0], [2.762, 2.762, 0.0], [0.0, 0.0, 4.051302], [2.762, 2.762, 4.051302], [2.762, 0.0, 2.025651], [0.0, 2.762, 2.025651], [2.762, 0.0, 6.076952], [0.0, 2.762, 6.076952]]}, "structure_after_relaxing_A": {"symbols": ["O", "O", "O", "O", "O", "O", "O", "O", "O", "O", "O", "O", "Nb", "Nb", "Nb", "Nb", "K", "K", "K", "K"], "cell": [[5.524, 0.0, 0.0], [0.0, 5.524, 0.0], [0.0, 0.0, 8.064634]], "positions": [[1.378053, 1.383935, 8.0637], [4.140053, 1.378065, 0.000934], [1.383947, 4.145935, 8.0637], [4.145947, 4.140065, 0.000934], [0.001094, 0.00026, 2.016159], [2.760906, 2.76226, 2.016159], [1.378053, 1.383935, 4.033251], [4.140053, 1.378065, 4.031383], [1.383947, 4.145935, 4.033251], [4.145947, 4.140065, 4.031383], [5.522906, -0.00026, 6.048476], [2.763094, 2.76174, 6.048476], [0.0, -0.0, 0.0], [2.762, 2.762, 0.0], [0.0, -0.0, 4.032317], [2.762, 2.762, 4.032317], [2.762119, 2.6e-05, 2.016159], [-0.000119, 2.762026, 2.016159], [2.761881, -2.6e-05, 6.048476], [0.000119, 2.761974, 6.048476]]}}], "superlattice": {"thicknesses_A": {"K₀.₅Na₀.₅Ta₀.₇₅Nb₀.₂₅O₃": 22.0, "KNbO₃": 26.2}, "atoms_held": [1, 3, 6, 8, 11, 14, 17, 20, 23, 26, 29, 31, 34, 36, 39, 42, 45, 48, 51, 53, 56, 59, 63, 66, 70, 73, 76, 79, 82, 85, 89, 92, 95, 98, 102, 105, 108, 111, 115, 118], "structure_before_relaxing_A": {"symbols": ["O", "O", "O", "O", "O", "O", "O", "O", "O", "O", "O", "O", "O", "O", "O", "O", "O", "O", "O", "O", "O", "O", "O", "O", "O", "O", "O", "O", "O", "O", "O", "O", "O", "Ta", "Ta", "Ta", "Ta", "Ta", "Ta", "Ta", "Ta", "Nb", "Nb", "Nb", "K", "K", "K", "Na", "Na", "Na", "K", "K", "Na", "Na", "Na", "O", "O", "O", "O", "O", "O", "O", "O", "O", "O", "O", "O", "O", "O", "O", "O", "O", "O", "O", "O", "O", "O", "O", "O", "O", "O", "O", "O", "O", "O", "O", "O", "O", "O", "O", "O", "O", "O", "O", "Nb", "Nb", "Nb", "Nb", "Nb", "Nb", "Nb", "Nb", "Nb", "Nb", "Nb", "Nb", "Nb", "K", "K", "K", "K", "K", "K", "K", "K", "K", "K", "K", "K", "K"], "cell": [[5.524, 0.0, 0.0], [0.0, 5.524, 0.0], [0.000168, 0.001062, 48.1619]], "positions": [[1.224392, 1.538147, 48.160609], [1.224285, 1.537472, 7.981196], [1.224346, 1.537858, 15.963683], [4.014325, 1.252001, 7.98266], [4.014386, 1.252387, 15.965147], [1.509904, 4.273446, 48.161727], [1.509798, 4.272771, 7.982314], [1.509859, 4.273157, 15.964801], [4.299838, 3.9873, 7.983779], [4.299899, 3.987686, 15.966266], [0.000595, 0.000925, 1.996644], [0.000656, 0.001311, 9.979131], [0.000717, 0.001697, 17.961618], [2.760901, 2.761538, 1.99355], [2.760962, 2.761924, 9.976037], [2.761023, 2.76231, 17.958524], [1.514897, 1.247687, 3.992206], [1.514958, 1.248073, 11.974693], [1.515019, 1.248459, 19.95718], [4.30604, 1.543317, 3.991031], [4.306101, 1.543703, 11.973518], [4.306162, 1.544089, 19.956005], [1.218021, 3.981069, 3.991456], [1.218082, 3.981455, 11.973943], [1.218143, 3.981841, 19.95643], [4.009164, 4.276699, 3.990282], [4.009225, 4.277085, 11.972769], [4.009286, 4.277471, 19.955256], [5.523467, 5.523462, 5.985843], [5.523528, 5.523848, 13.96833], [2.763161, 2.762848, 5.988937], [2.763222, 2.763234, 13.971424], [2.763283, 2.76362, 21.953911], [-0.0, -0.0, -0.0], [6.1e-05, 0.000386, 7.982487], [0.000122, 0.000772, 15.964974], [2.762061, 2.762386, 7.982487], [2.762122, 2.762772, 15.964974], [3.1e-05, 0.000193, 3.991244], [9.2e-05, 0.000579, 11.973731], [0.000153, 0.000965, 19.956218], [2.762031, 2.762193, 3.991244], [2.762092, 2.762579, 11.973731], [2.762153, 2.762965, 19.956218], [2.76189, 5.523984, 1.997167], [2.761951, 0.00037, 9.979654], [2.762012, 0.000756, 17.962141], [3.1e-05, 2.761714, 2.000427], [9.2e-05, 2.7621, 9.982914], [0.000153, 2.762486, 17.965401], [2.762171, 0.000402, 5.98532], [2.762232, 0.000788, 13.967807], [3e-05, 2.762672, 5.98206], [9.1e-05, 2.763058, 13.964547], [0.000152, 2.763444, 21.947034], [1.378221, 1.384996, 23.967064], [1.378221, 1.384997, 32.031698], [1.378221, 1.384996, 40.096332], [4.140221, 1.379127, 23.968932], [4.140221, 1.379127, 32.033566], [4.140221, 1.379127, 40.0982], [4.140053, 1.378065, 0.000934], [1.384115, 4.146996, 23.967064], [1.384115, 4.146996, 32.031698], [1.384115, 4.146996, 40.096332], [4.146115, 4.141126, 23.968932], [4.146115, 4.141126, 32.033566], [4.146115, 4.141126, 40.0982], [4.145947, 4.140065, 0.000934], [0.001262, 0.001322, 25.984157], [0.001262, 0.001322, 34.048791], [0.001262, 0.001322, 42.113425], [2.761074, 2.763321, 25.984157], [2.761074, 2.763321, 34.048791], [2.761074, 2.763321, 42.113425], [1.378221, 1.384997, 28.001249], [1.378221, 1.384996, 36.065883], [1.378221, 1.384997, 44.130517], [4.140221, 1.379127, 27.999381], [4.140221, 1.379127, 36.064015], [4.140221, 1.379127, 44.128649], [1.384115, 4.146996, 28.001249], [1.384115, 4.146996, 36.065883], [1.384115, 4.146996, 44.130517], [4.146115, 4.141126, 27.999381], [4.146115, 4.141126, 36.064015], [4.146115, 4.141126, 44.128649], [5.523074, 0.000801, 21.95184], [5.523074, 0.000801, 30.016474], [5.523074, 5.524802, 38.081108], [5.523074, 5.524802, 46.145742], [2.763262, 2.762802, 30.016474], [2.763262, 2.762802, 38.081108], [2.763262, 2.762802, 46.145742], [0.000168, 0.001062, 23.967998], [0.000168, 0.001062, 32.032632], [0.000168, 0.001062, 40.097266], [2.762168, 2.763062, 23.967998], [2.762168, 2.763062, 32.032632], [2.762168, 2.763061, 40.097266], [2.762, 2.762, -0.0], [0.000168, 0.001062, 28.000315], [0.000168, 0.001062, 36.064949], [0.000168, 0.001062, 44.129583], [2.762168, 2.763061, 28.000315], [2.762168, 2.763062, 36.064949], [2.762168, 2.763062, 44.129583], [2.762287, 0.001088, 25.984157], [2.762287, 0.001088, 34.048791], [2.762287, 0.001088, 42.113425], [5.524049, 2.763088, 25.984157], [5.524049, 2.763087, 34.048791], [5.524049, 2.763087, 42.113425], [2.762049, 0.001036, 21.95184], [2.762049, 0.001036, 30.016474], [2.762049, 0.001036, 38.081108], [2.762049, 0.001036, 46.145742], [0.000287, 2.763036, 30.016474], [0.000287, 2.763036, 38.081108], [0.000287, 2.763036, 46.145742]]}, "structure_after_relaxing_A": {"symbols": ["O", "O", "O", "O", "O", "O", "O", "O", "O", "O", "O", "O", "O", "O", "O", "O", "O", "O", "O", "O", "O", "O", "O", "O", "O", "O", "O", "O", "O", "O", "O", "O", "O", "Ta", "Ta", "Ta", "Ta", "Ta", "Ta", "Ta", "Ta", "Nb", "Nb", "Nb", "K", "K", "K", "Na", "Na", "Na", "K", "K", "Na", "Na", "Na", "O", "O", "O", "O", "O", "O", "O", "O", "O", "O", "O", "O", "O", "O", "O", "O", "O", "O", "O", "O", "O", "O", "O", "O", "O", "O", "O", "O", "O", "O", "O", "O", "O", "O", "O", "O", "O", "O", "O", "Nb", "Nb", "Nb", "Nb", "Nb", "Nb", "Nb", "Nb", "Nb", "Nb", "Nb", "Nb", "Nb", "K", "K", "K", "K", "K", "K", "K", "K", "K", "K", "K", "K", "K"], "cell": [[5.524, 0.0, 0.0], [0.0, 5.524, 0.0], [0.000168, 0.001062, 48.1619]], "positions": [[1.304057, 1.462096, 48.189983], [1.224285, 1.537472, 7.981196], [1.223985, 1.538504, 15.965717], [4.014325, 1.252001, 7.98266], [4.013919, 1.251443, 15.966469], [1.442267, 4.209802, 48.154739], [1.509798, 4.272771, 7.982314], [1.511182, 4.274015, 15.966833], [4.299838, 3.9873, 7.983779], [4.301114, 3.986771, 15.967401], [-0.000695, 0.004125, 1.995547], [0.000656, 0.001311, 9.979131], [0.001061, 0.001525, 17.965248], [2.762334, 2.763161, 1.996176], [2.760962, 2.761924, 9.976037], [2.762267, 2.762057, 17.962059], [1.518042, 1.244495, 3.989362], [1.514958, 1.248073, 11.974693], [1.520265, 1.244276, 19.965277], [4.310193, 1.547899, 3.989998], [4.306101, 1.543703, 11.973518], [4.31129, 1.548542, 19.963493], [1.213678, 3.97789, 3.989047], [1.218082, 3.981455, 11.973943], [1.214665, 3.977341, 19.962528], [4.004711, 4.28183, 3.988529], [4.009225, 4.277085, 11.972769], [4.004956, 4.282258, 19.963646], [5.523287, 5.524346, 5.984789], [5.523528, 5.523848, 13.96833], [2.762723, 2.763159, 5.98866], [2.763222, 2.763234, 13.971424], [2.762696, 2.763677, 21.960736], [0.000836, -0.006339, -0.00072], [6.1e-05, 0.000386, 7.982487], [0.000199, 0.000635, 15.967223], [2.762061, 2.762386, 7.982487], [2.76226, 2.762668, 15.967603], [-0.000348, -0.000591, 3.990711], [9.2e-05, 0.000579, 11.973731], [0.001503, 0.000422, 19.962427], [2.762113, 2.761693, 3.990449], [2.762092, 2.762579, 11.973731], [2.763691, 2.762689, 19.96272], [2.76185, 5.523056, 1.9787], [2.761951, 0.00037, 9.979654], [2.762898, 0.00074, 17.966558], [0.000358, 2.753412, 2.013717], [9.2e-05, 2.7621, 9.982914], [0.001836, 2.76268, 17.968955], [2.76149, 0.000671, 5.984959], [2.762232, 0.000788, 13.967807], [-0.000291, 2.761626, 5.983386], [9.1e-05, 2.763058, 13.964547], [0.002493, 2.762754, 21.944531], [1.303012, 1.460634, 23.92823], [1.378221, 1.384997, 32.031698], [1.380749, 1.382299, 40.096978], [4.078839, 1.316904, 23.96626], [4.140221, 1.379127, 32.033566], [4.142867, 1.382072, 40.09743], [4.084766, 1.328529, -0.007506], [1.446258, 4.209086, 23.966957], [1.384115, 4.146996, 32.031698], [1.380979, 4.144389, 40.096684], [4.221278, 4.067112, 23.929919], [4.146115, 4.141126, 32.033566], [4.143058, 4.1442, 40.097557], [4.21015, 4.078376, 0.025446], [0.001283, 0.001523, 25.977117], [0.001262, 0.001322, 34.048791], [-0.000274, 0.001486, 42.113797], [2.762513, 2.762614, 25.978397], [2.761074, 2.763321, 34.048791], [2.761721, 2.763698, 42.112753], [1.385678, 1.37792, 27.995429], [1.378221, 1.384996, 36.065883], [1.384645, 1.377945, 44.129592], [4.147683, 1.386026, 27.996885], [4.140221, 1.379127, 36.064015], [4.147112, 1.386706, 44.128073], [1.377714, 4.140271, 27.997022], [1.384115, 4.146996, 36.065883], [1.375607, 4.140739, 44.127701], [4.139693, 4.148118, 27.994575], [4.146115, 4.141126, 36.064015], [4.13831, 4.14978, 44.130397], [5.524993, -0.000183, 21.956131], [5.523782, 0.000998, 30.013832], [5.523074, 5.524802, 38.081108], [5.524217, 5.527284, 46.149535], [2.762999, 2.763154, 30.013947], [2.763262, 2.762802, 38.081108], [2.760403, 2.763938, 46.141807], [0.002006, 0.001194, 23.959263], [0.000168, 0.001062, 32.032632], [-0.000147, 0.00121, 40.097981], [2.763903, 2.763106, 23.959474], [2.762168, 2.763062, 32.032632], [2.762006, 2.763214, 40.097911], [2.761389, 2.755247, -0.000309], [0.000516, 0.001115, 27.996635], [0.000168, 0.001062, 36.064949], [-0.000286, 0.001794, 44.129917], [2.762557, 2.763055, 27.996668], [2.762168, 2.763062, 36.064949], [2.761522, 2.763727, 44.130429], [2.763235, 0.000933, 25.982534], [2.762287, 0.001088, 34.048791], [2.761709, 0.001448, 42.112834], [5.525019, 2.763094, 25.976651], [5.524049, 2.763087, 34.048791], [5.523698, 2.763457, 42.113045], [2.763454, 0.000846, 21.979415], [2.762338, 0.00107, 30.014588], [2.762049, 0.001036, 38.081108], [2.762079, 0.000699, 46.137791], [0.000447, 2.763096, 30.014317], [0.000287, 2.763036, 38.081108], [-0.001302, 2.762967, 46.143438]]}}, "run_times": ["r²SCAN relaxation of a strained layer in the DFT code, 4 runs (20 atoms): 18 to 119 s each on 16 vCPUs (AMD EPYC, Intel Xeon).", "r²SCAN bands and permittivity of a strained layer in the DFT code, 2 runs (20 atoms): 104 to 124 s each on 16 vCPUs (Intel Xeon).", "r²SCAN, HSE06, dielectric-dependent hybrid and spin–orbit levels of a strained layer in the DFT code, 2 runs (20 atoms): 104 to 136 s each on 16 vCPUs (AMD EPYC).", "r²SCAN relaxation of the superlattice (120 atoms): 147 s on 16 vCPUs (AMD EPYC)."]}